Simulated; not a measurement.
{"property": "formation energy and charge levels of a defect in a 2D semiconductor or insulator", "host": "monolayer SnS₂ (1T)", "formula": "SnS2", "defect": "an adatom of Ag", "symbol": "Ag_ad", "series": ["Adatoms on monolayer SnS₂, with what is put in changing", "Monolayers with Ag as an adatom, with the host changing"], "method": "Plane-wave PAW DFT in our DFT code, on a free-standing monolayer that repeats only in its plane, with no symmetry and no vibrations. r²SCAN+rVV10 made 80 rough relaxations in a cell of 36 sites at one k-point, from different sites, remade bonds, random moves and net spins, and from the lowest neutral shapes among 120 relaxations in the learned potential PET-MAD and in another. r²SCAN+rVV10 relaxed the lowest few at each charge in the main cell of 108 sites at Γ, and HSE06, which has no dispersion here, relaxed the lowest few of those, and each charge's shape at the next. r²SCAN+rVV10 also tried HSE06's lowest. rev-vdW-DF2 relaxed only r²SCAN+rVV10's lowest, or failing that HSE06's. Each of these three functionals has its own lattice, which is held. Forces were brought under 0.025 eV/Å. The charges from −2 to +2 were tried. The screened hybrid is a single point on HSE06's structure. It is r²SCAN with a share of exact exchange that follows the sheet's calculated screening, from 13% at short range to 100% at long range. Spin–orbit coupling is only in the values that name it, which are single points with any moment along the normal. Each listed charge's lowest state in the main cell was tested by our DFT code's search for lower electronic states. A charged cell is corrected to a lone defect by our own form of the dielectric-slab correction (after Komsa and others, Phys. Rev. X 4, 031044), with r²SCAN+rVV10's static polarisabilities and the far atoms' potentials.", "lab_check_and_known_error": "This kind missed its lab check for levels, sites and ionisation energies, and passed it for the type of doping. The levels were measured by tunnelling in Mo and W dichalcogenides on substrates, while these sheets are free, and are themselves uncertain by 0.1 to 0.35 eV. With spin–orbit shifts added, HSE06's one-electron levels missed 21 measured depths by 0.30 eV on average (14% of the gap, against a mark of 10%), mostly by being shallower, and ordered 87% of clearly different pairs rightly. Its charge transition levels missed 12 by 0.29 eV (15%), the screened hybrid's by 0.27 (14%), and both ordered only 55% rightly. HSE06 had the measured type of doping in 24 of 26 cases, and the site, shape or spin in 10 of 14, some of them measured on thicker crystals, and two hosts' ionisation energies missed by 3% on average. Before doubtful measurements were set aside those were 25 of 29, 10 of 15 and, for three hosts, 6%. No formation energy was checked against a measurement. In r²SCAN+rVV10, and mostly in Mo and W dichalcogenides, a cell about twice as large moved formation energies and levels by 0.02 eV on average (under 1% of the mean energy or gap), though a shallow carrier's can move by 0.2. In that functional VASP repeated 49 formation energies to 0.02 eV on average (0.7% of their mean size), and 99 levels to under 0.01 eV (0.3% of the gap). In 59 cases from across this kind, a search with three times the starts found an HSE06 state that was over 0.1 eV lower (4% of a typical gap) at 10 of 195 charges, by up to 0.85 eV, though at none in a Mo or W dichalcogenide.", "definitions": "A defect counts as named while its guests stay near their sites and no other atom leaves its own by most of a bond. Other defects of the same atoms, such as swaps, weren't searched in full. Charge transition levels are thermodynamic, between the lowest shapes and spins found at each charge, and include the weakly screened energy of charging a sheet in vacuum. Of the band gaps, only the screened hybrid's and G₀W₀'s have that energy too, so a level just beyond another method's edge (a negative depth) can be inside a free sheet's gap. The screened hybrid's depths can be a few tenths of an eV too large, as its gap is mostly wider than G₀W₀'s and lacks spin–orbit coupling. A substrate or a dielectric would narrow the gap, and make donors and acceptors shallower. A carrier spreads over the cell if its mean weight on the outer half of the atoms is over 60% of that on all. A charge that is only such a carrier isn't counted, and a method that doesn't hold a charge has no value for its levels. A defect that is positive at mid-gap acts as a donor, and one that is negative as an acceptor, while a neutral one may still be a deep trap. There two charges are given where a level lies within 0.1 eV, and a neutral defect's spread carrier counts as given up. The screening length is 2π times the in-plane polarisability. One-electron levels are Kohn–Sham eigenvalues above that method's valence band, aligned by the far atoms with no charge correction. They're among the ten bands on either side of the last filled one, less those that spread over the cell. Without spin or spin–orbit coupling each holds two electrons. HSE06's solid reservoirs have r²SCAN+rVV10's cells, which are scaled to its own minimum unless they hold layers, chains or molecules. In a limit that is rich in one of the host's elements, the monolayer sets the other's, and no further compound is considered. A method in which the monolayer is unstable against its elements has no such limits. Heights count from the bent sheet, and nearest atoms are in Å from the defect's middle, with z along the normal. Moments are Hirshfeld's. A small v is a vacancy.", "notes": ["At the charge +2, r²SCAN+rVV10 didn't hold a further hole at the defect.", "At the charge -2, r²SCAN+rVV10 didn't hold a further electron at the defect."], "host_values": {"lattice_constants_Å": {"HSE06": [3.66], "r²SCAN+rVV10": [3.655], "rev-vdW-DF2": [3.683]}, "bonds_in_HSE06_Å": {"Sn–S": [2.56]}, "band_gap_eV": {"HSE06": 2.52, "screened hybrid": 3.58, "r²SCAN+rVV10": 1.95, "rev-vdW-DF2": 1.48, "r²SCAN+rVV10 with spin–orbit coupling": 1.96, "G₀W₀ from r²SCAN, on HSE06's structure": 3.38}, "valence_band_from_the_vacuum_eV": {"HSE06": -7.44, "screened hybrid": -8.03, "r²SCAN+rVV10": -7.11, "rev-vdW-DF2": -6.95, "r²SCAN+rVV10 with spin–orbit coupling": -7.11}, "static_screening_length_in_r²SCAN+rVV10_Å": 46.2, "carriers_trapped_by_the_perfect_sheet": {"about": "In the same cells and methods, the sheet with no defect was searched for a pair of holes or of electrons that traps itself, from joined atoms and broken bonds, and in HSE06 for a single carrier, from a few distortions. A positive depth means that they are lower trapped than in the band, and a negative one that the state is metastable. No barrier to trapping was calculated, and none of this was checked against a measurement.", "states": [{"carriers": "two holes", "structure_in_HSE06": "Of the host's atoms, these have drawn together: S–S from 3.66 to 2.11 Å. Of the host's atoms, these have drawn apart: S–Sn from 2.56 to 3.73 Å and S–Sn from 2.56 to 3.74 Å. The sheet bends by 0.2 Å across the cell.", "transition": "(+2/0)", "above_the_valence_band_eV": {"HSE06": 0.08, "screened hybrid": 0.51, "r²SCAN+rVV10": -0.37}}]}, "formation_energy_eV_per_formula_unit": {"HSE06": -1.36, "r²SCAN+rVV10": -1.38, "rev-vdW-DF2": -1.11}}, "formation_energy_when_neutral_eV": {"caution": "Some of these results are doubtful; see the notes after them.", "from fcc Ag": {"HSE06": 1.18, "r²SCAN+rVV10": 1.38, "rev-vdW-DF2": 1.03}, "notes_on_the_results": {"caution": ["The defect overlaps its images, so this value depends on the cell's size. In r²SCAN+rVV10 it moves by +0.13 eV from Γ to the zone's boundary. In r²SCAN+rVV10 and rev-vdW-DF2 a carrier spreads over the cell, unlike in HSE06."]}}, "energy_released_as_the_free_neutral_atom_joins_the_sheet_eV": {"HSE06": 1.19, "r²SCAN+rVV10": 1.79, "rev-vdW-DF2": 1.73}, "charge_with_the_Fermi_level_at_mid_gap": {"HSE06": "+1", "screened hybrid": "+1", "r²SCAN+rVV10": "+1", "rev-vdW-DF2": "+1"}, "charges_stable_within_the_gap": {"HSE06": [1, 0], "screened hybrid": [1, 0, -1]}, "charge_transition_levels": [{"transition": "(+1/0)", "caution": "Some of these results are doubtful; see the notes after them.", "from_the_vacuum_eV": {"HSE06": -5.44, "screened hybrid": -5.44, "r²SCAN+rVV10": -5.64, "rev-vdW-DF2": -5.92, "r²SCAN+rVV10 with spin–orbit coupling": -5.63}, "above_the_valence_band_eV": {"HSE06": 2.0, "screened hybrid": 2.58, "r²SCAN+rVV10": 1.48, "rev-vdW-DF2": 1.03, "r²SCAN+rVV10 with spin–orbit coupling": 1.48}, "below_the_conduction_band_eV": {"HSE06": 0.53, "screened hybrid": 1.0, "r²SCAN+rVV10": 0.48, "rev-vdW-DF2": 0.46, "r²SCAN+rVV10 with spin–orbit coupling": 0.48}, "notes_on_the_results": {"caution": ["The defect overlaps its images, so this value depends on the cell's size. In r²SCAN+rVV10 it moves by +0.14 eV from Γ to the zone's boundary. In r²SCAN+rVV10, rev-vdW-DF2 and r²SCAN+rVV10 with spin–orbit coupling a carrier spreads over the cell, unlike in HSE06."]}}, {"transition": "(0/-1)", "caution": "Some of these results are doubtful; see the notes after them.", "from_the_vacuum_eV": {"HSE06": -4.88, "screened hybrid": -4.98, "r²SCAN+rVV10": -4.92, "rev-vdW-DF2": -5.21, "r²SCAN+rVV10 with spin–orbit coupling": -4.92}, "above_the_valence_band_eV": {"HSE06": 2.56, "screened hybrid": 3.04, "r²SCAN+rVV10": 2.2, "rev-vdW-DF2": 1.73, "r²SCAN+rVV10 with spin–orbit coupling": 2.19}, "below_the_conduction_band_eV": {"HSE06": -0.04, "screened hybrid": 0.54, "r²SCAN+rVV10": -0.24, "rev-vdW-DF2": -0.25, "r²SCAN+rVV10 with spin–orbit coupling": -0.23}, "notes_on_the_results": {"caution": ["In r²SCAN+rVV10, rev-vdW-DF2 and r²SCAN+rVV10 with spin–orbit coupling a carrier spreads over the cell, unlike in HSE06."]}}], "agreement_of_the_methods": "HSE06, r²SCAN+rVV10 and rev-vdW-DF2 agree on the sign of the formation energy from the elements, and span 0.35 eV, or 25% of the largest. HSE06, screened hybrid, r²SCAN+rVV10 and rev-vdW-DF2 agree on its charge at mid-gap. From the vacuum, the 4 functionals' (+1/0) levels span 0.48 eV, or 19% of HSE06's gap. From the vacuum, the 4 functionals' (0/-1) levels span 0.33 eV, or 13% of HSE06's gap.", "states": [{"charge": 1, "method": "HSE06", "net_spin_μB": 0, "structure": "One Ag lies 1.57 Å beyond the sheet's outer plane of atoms, in line with a site of S on the sheet's far side along the normal, with 3 S at 2.60 Å.", "Bader_charges_e": ["Ag +0.58"], "one_electron_levels_in_the_gap_eV": {"HSE06": [], "r²SCAN+rVV10 with spin–orbit coupling": []}, "charge_correction_eV": 0.7, "nearest_atoms": ["Ag 0.00 0.00 3.00", "S 0.00 -2.08 1.45", "S -1.80 1.04 1.45", "S 1.81 1.04 1.45", "Sn -1.84 -1.06 -0.05", "Sn 1.85 -1.06 -0.05", "Sn 0.00 2.13 -0.05"], "next_states_found": [{"higher_by_eV": {"HSE06": 0.16}, "net_spin_μB": 0, "structure": "One Ag lies 1.67 Å beyond the sheet's outer plane of atoms, in line with a site of Sn along the normal, with 3 S at 2.66 Å and 1 Sn at 3.29 Å."}]}, {"charge": 0, "method": "HSE06", "net_spin_μB": 1, "structure": "One Ag lies 1.54 Å beyond the sheet's outer plane of atoms, in line with a site of S on the sheet's far side along the normal, with 3 S at 2.58 Å.", "largest_moments_μB": ["Sn 0.06", "Sn 0.06", "Sn 0.06"], "Bader_charges_e": ["Ag +0.52"], "one_electron_levels_in_the_gap_eV": {"HSE06": ["2.18: up, filled, 62% on S, 33% on Sn, 5% on Ag"], "r²SCAN+rVV10 with spin–orbit coupling": []}, "nearest_atoms": ["Ag 0.00 0.00 2.96", "S 0.00 -2.09 1.44", "S 1.81 1.04 1.44", "S -1.81 1.04 1.44", "Sn 1.85 -1.07 -0.06", "Sn -1.85 -1.07 -0.06", "Sn 0.00 2.14 -0.06"], "next_states_found": [{"higher_by_eV": {"HSE06": 0.21}, "net_spin_μB": 1, "structure": "One Ag lies 1.44 Å beyond the sheet's outer plane of atoms, in line with a site of Sn along the normal, with 3 S at 2.61 Å and 1 Sn at 3.15 Å."}, {"higher_by_eV": {"HSE06": 0.22}, "net_spin_μB": 1, "structure": "One Ag lies 0.74 Å beyond the sheet's outer plane of atoms, in line with a site of Sn along the normal, with 3 S at 2.49 Å and 1 Sn at 2.74 Å. Of the host's atoms, these have drawn apart: S–Sn from 2.56 to 3.24 Å (×2) and S–Sn from 2.56 to 3.25 Å."}]}, {"charge": -1, "method": "HSE06", "net_spin_μB": 0, "structure": "One Ag lies 0.77 Å beyond the sheet's outer plane of atoms, in line with a site of Sn along the normal, with 3 S at 2.52 Å and 1 Sn at 2.77 Å. Of the host's atoms, these have drawn apart: S–Sn from 2.56 to 3.27 Å and S–Sn from 2.56 to 3.29 Å (×2).", "Bader_charges_e": ["Ag +0.39"], "one_electron_levels_in_the_gap_eV": {"HSE06": ["0.30 (×2): filled, 82% on S, 12% on Ag, 6% on Sn", "1.68: filled, 61% on S, 32% on Sn, 8% on Ag"], "r²SCAN+rVV10 with spin–orbit coupling": ["0.34 (×4): filled", "1.53 (×2): filled"]}, "charge_correction_eV": 0.55, "nearest_atoms": ["Ag 0.00 0.00 2.21", "S -0.01 2.45 1.62", "S 2.12 -1.24 1.63", "S -2.12 -1.23 1.61", "Sn -0.01 -0.01 -0.57"], "next_states_found": [{"higher_by_eV": {"HSE06": 0.02}, "net_spin_μB": 0, "structure": "One Ag lies 1.52 Å beyond the sheet's outer plane of atoms, in line with a site of S on the sheet's far side along the normal, with 3 S at 2.57 Å."}]}], "lowest_neutral_shapes_of_the_search": [{"method": "r²SCAN+rVV10, roughly, in the small cell", "above_the_lowest_eV": 0.0, "net_spin_μB": 1, "structure": "One Ag lies 1.49 Å beyond the sheet's outer plane of atoms, in line with a site of S on the sheet's far side along the normal, with 3 S at 2.53 and 2.56 (×2) Å."}, {"method": "r²SCAN+rVV10, roughly, in the small cell", "above_the_lowest_eV": 0.03, "net_spin_μB": 1, "structure": "One Ag lies 0.56 Å beyond the sheet's outer plane of atoms, in line with a site of Sn along the normal, with 3 S at 2.45 Å and 1 Sn at 2.68 Å. Of the host's atoms, these have drawn apart: S–Sn from 2.57 to 3.35 Å (×2) and S–Sn from 2.57 to 3.37 Å."}], "run_times": ["r²SCAN+rVV10 single point in our DFT code (36 atoms): 12 s on 4 vCPUs (AMD EPYC).", "r²SCAN+rVV10 rough relaxations of the search, up to eight in turn, in our DFT code, 13 runs (37 atoms): 47 to 2,069 s each on 4 vCPUs (AMD EPYC, Intel Xeon).", "relaxations with a learned potential, and not DFT (37 atoms): 10 s on one shared H100.", "relaxations with the learned potential PET-MAD, and not DFT (37 atoms): 60 s on 16 vCPUs (Intel Xeon).", "r²SCAN+rVV10 single point in our DFT code, 5 runs (108 to 109 atoms): 27 to 107 s each on 16 vCPUs (AMD EPYC, AMD EPYC 9755, Intel Xeon).", "r²SCAN+rVV10 relaxation in our DFT code, 10 runs (109 atoms): 52 to 404 s each on 16 vCPUs (AMD EPYC, Intel Xeon).", "HSE06 single point in our DFT code (108 atoms): 14 s on one H100.", "HSE06 relaxation in our DFT code, 7 runs (109 atoms): 15 to 31 s each on one H100.", "HSE06 search for a lower electronic state in our DFT code, 4 runs (109 atoms): 31 to 34 s each on one H100.", "r²SCAN+rVV10 search for a lower electronic state in our DFT code, 3 runs (109 atoms): 102 to 212 s each on 16 vCPUs (AMD EPYC, AMD EPYC 9755).", "screened hybrid single point in our DFT code (108 atoms): 26 s on one H200.", "screened hybrid single point with a search for a lower electronic state in our DFT code, 3 runs (109 atoms): 38 to 76 s each on one H100.", "rev-vdW-DF2 single point in our DFT code (108 atoms): 23 s on 16 vCPUs (AMD EPYC).", "rev-vdW-DF2 relaxation with a search for a lower electronic state in our DFT code, 3 runs (109 atoms): 101 to 394 s each on 16 vCPUs (AMD EPYC, Intel Xeon).", "r²SCAN+rVV10 spin–orbit single point in our DFT code (108 atoms): 13 s on one H200.", "r²SCAN+rVV10 spin–orbit single point with a search for a lower electronic state in our DFT code, 3 runs (109 atoms): 15 to 38 s each on one H100."]}